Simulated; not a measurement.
{"formula": "HgGaSeBr", "space_group": "P3m1", "property": "electric field gradients and quadrupole couplings", "method": {"name": "r²SCAN+rVV10", "program": "dft", "known_error": "These runs use's own PAW data, which differ from the ground state's."}, "notes": ["The gradients are for atoms at rest. Vzz is the tensor's principal value of largest size. A coupling is the size of eQVzz/h, for the isotope's tabulated quadrupole moment Q (Stone, IAEA, INDC(NDS)-0833, 2021).", "Spin–orbit coupling is left out, which can move the gradients at and beside Hg. In our tests it moved some heavy elements' by next to nothing, and Bi's in Bi₂Se₃ by over half.", "We haven't compared a gradient at Hg with measurement, so the known error doesn't cover it.", "The remaining notes are on the crystal's structure and ground state.", "The gap in r²SCAN+rVV10 is typically 20 to 30% too narrow, by our tests."], "caution": "The crystal's structure or ground state is in some doubt; see the notes after the results.", "values": {"sites": {"Hg": {"Vzz_1e21_V_per_m2": 0.88, "asymmetry": 0.0, "Vzz_axis": "along c", "isotope": "201Hg", "quadrupole_coupling_size_MHz": 8.19, "highest_NQR_line_MHz": 4.09}, "Ga": {"Vzz_1e21_V_per_m2": -4.79, "asymmetry": 0.0, "isotope": "69Ga", "quadrupole_coupling_size_MHz": 19.8, "highest_NQR_line_MHz": 9.91}, "Se": {"Vzz_1e21_V_per_m2": -13.0, "asymmetry": 0.0}, "Br": {"Vzz_1e21_V_per_m2": 48.5, "asymmetry": 0.0, "isotope": "79Br", "quadrupole_coupling_size_MHz": 362, "highest_NQR_line_MHz": 181}}}, "structure": {"cell": {"a": 3.778, "c": 9.298}, "sites": [["Hg", "1a", 0, 0, 0], ["Ga", "1b", "1/3", "2/3", 0.4458], ["Se", "1c", "2/3", "1/3", 0.3266], ["Br", "1b", "1/3", "2/3", 0.6902]], "relaxed_in": "r²SCAN+rVV10", "starting_structure": "a calculated one from the Alexandria database"}, "ground_state": {"method": "r²SCAN+rVV10", "program": "dft", "energy_above_hull_meV_per_atom": 69, "magnetic_order": "none"}, "notes_on_the_results": {"notes": ["The remaining notes are on the crystal's structure and ground state.", "The crystal's relaxation moved far from the starting structure.", "The crystal's relaxation began in space group Cm with 4 atoms in the primitive cell, and ended within 0.03 Å of the higher symmetry of space group P3m1."]}, "run_times": {"this_property": ["r²SCAN+rVV10 single point with electric field gradients (4 atoms, 320 k-points): 29 s on 4 vCPUs (Intel Xeon)."]}}